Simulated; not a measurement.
{"formula": "Ta2Pt3S8", "space_group": "Pbam", "property": "shifts of the vibrations at Γ with pressure", "method": {"name": "harmonic modes at Γ, from force constants by perturbation theory in r²SCAN, in cells with 2% less and more volume, with the shape and atoms relaxed", "program": "The DFT code, with our own scripts for the modes and their slopes", "known_error": "In our tests on 14 insulators without moments, half of 62 measured slopes, all under 10 cm⁻¹ per GPa, were met within 0.4, and nine in ten within 1.1."}, "notes": ["A Grüneisen parameter is −d ln ν/d ln V, and a slope is that times the frequency over the bulk modulus, both at zero pressure and 0 K.", "Under 50 cm⁻¹ neither a Grüneisen parameter nor a slope counts as a value, since a small error in the forces can change them much.", "In our tests, two codes' Grüneisen parameters differed by up to 0.15 for lines above 170 cm⁻¹, and mostly by up to 0.4 for those from 90 to 150, and none under 90 was compared. For a line near 90 cm⁻¹ that pressure softens fast, they were −5.9 and −4.4.", "Polar modes are taken at their transverse frequencies.", "The values leave out spin–orbit coupling."], "values": {"highest_mode_slope_cm-1_per_GPa": 8.2, "highest_mode_gruneisen_parameter": 0.59, "least_gruneisen_parameter_of_modes_from_50_cm-1": -0.01, "modes": [{"frequency_cm-1": 21, "symmetry": "B2g", "allowed_in": "Raman", "gruneisen_parameter": null, "slope_cm-1_per_GPa": null, "kinetic_energy_and_motion": "Pt 39%, Ta 38%, S 24%"}, {"frequency_cm-1": 32, "symmetry": "Ag", "allowed_in": "Raman", "gruneisen_parameter": null, "slope_cm-1_per_GPa": null, "kinetic_energy_and_motion": "Pt 54%, Ta 24%, S 22%"}, {"frequency_cm-1": 36, "symmetry": "B3g", "allowed_in": "Raman", "gruneisen_parameter": null, "slope_cm-1_per_GPa": null, "kinetic_energy_and_motion": "Pt 46%, Ta 32%, S 22%"}, {"frequency_cm-1": 37, "symmetry": "Au", "allowed_in": "neither Raman nor infrared", "gruneisen_parameter": null, "slope_cm-1_per_GPa": null, "kinetic_energy_and_motion": "Pt 59%, Ta 23%, S 18%"}, {"frequency_cm-1": 51, "symmetry": "B1g", "allowed_in": "Raman", "gruneisen_parameter": 2.4, "slope_cm-1_per_GPa": 4.2, "kinetic_energy_and_motion": "Pt 58%, Ta 21%, S 21%"}, {"frequency_cm-1": 51, "symmetry": "B3u", "allowed_in": "infrared", "gruneisen_parameter": 0.9, "slope_cm-1_per_GPa": 1.6, "kinetic_energy_and_motion": "Pt 72%, S 23%"}, {"frequency_cm-1": 59, "symmetry": "Au", "allowed_in": "neither Raman nor infrared", "gruneisen_parameter": 0.3, "slope_cm-1_per_GPa": 0.6, "kinetic_energy_and_motion": "Pt 91%"}, {"frequency_cm-1": 61, "symmetry": "B1u", "allowed_in": "infrared", "gruneisen_parameter": 0.2, "slope_cm-1_per_GPa": 0.3, "kinetic_energy_and_motion": "Pt 92%"}, {"frequency_cm-1": 61, "symmetry": "B2u", "allowed_in": "infrared", "gruneisen_parameter": 1.8, "slope_cm-1_per_GPa": 3.7, "kinetic_energy_and_motion": "Pt 58%, Ta 23%, S 19%"}, {"frequency_cm-1": 67, "symmetry": "Ag", "allowed_in": "Raman", "gruneisen_parameter": 1.1, "slope_cm-1_per_GPa": 2.5, "kinetic_energy_and_motion": "Pt 51%, Ta 33%, S 16%"}, {"frequency_cm-1": 67, "symmetry": "B3u", "allowed_in": "infrared", "gruneisen_parameter": 2.5, "slope_cm-1_per_GPa": 5.7, "kinetic_energy_and_motion": "Pt 47%, Ta 33%, S 20%"}, {"frequency_cm-1": 73, "symmetry": "B2u", "allowed_in": "infrared", "gruneisen_parameter": 0.8, "slope_cm-1_per_GPa": 2.0, "kinetic_energy_and_motion": "Pt 67%, S 25%"}, {"frequency_cm-1": 82, "symmetry": "B1g", "allowed_in": "Raman", "gruneisen_parameter": 1.4, "slope_cm-1_per_GPa": 3.8, "kinetic_energy_and_motion": "Pt 58%, Ta 25%, S 17%"}, {"frequency_cm-1": 92, "symmetry": "B3g", "allowed_in": "Raman", "gruneisen_parameter": 0.7, "slope_cm-1_per_GPa": 2.1, "kinetic_energy_and_motion": "Ta 42%, Pt 31%, S 27%"}, {"frequency_cm-1": 93, "symmetry": "B2g", "allowed_in": "Raman", "gruneisen_parameter": 0.4, "slope_cm-1_per_GPa": 1.4, "kinetic_energy_and_motion": "Pt 39%, Ta 35%, S 26%"}, {"frequency_cm-1": 94, "symmetry": "Au", "allowed_in": "neither Raman nor infrared", "gruneisen_parameter": 0.4, "slope_cm-1_per_GPa": 1.3, "kinetic_energy_and_motion": "Ta 50%, Pt 26%, S 24%"}, {"frequency_cm-1": 98, "symmetry": "B1u", "allowed_in": "infrared", "gruneisen_parameter": 0.6, "slope_cm-1_per_GPa": 1.8, "kinetic_energy_and_motion": "Ta 42%, Pt 35%, S 23%"}, {"frequency_cm-1": 105, "symmetry": "B1g", "allowed_in": "Raman", "gruneisen_parameter": 1.1, "slope_cm-1_per_GPa": 4.0, "kinetic_energy_and_motion": "Ta 58%, S 21%, Pt 21%"}, {"frequency_cm-1": 108, "symmetry": "Ag", "allowed_in": "Raman", "gruneisen_parameter": 0.8, "slope_cm-1_per_GPa": 3.1, "kinetic_energy_and_motion": "Ta 54%, S 24%, Pt 22%"}, {"frequency_cm-1": 117, "symmetry": "B3u", "allowed_in": "infrared", "gruneisen_parameter": 0.2, "slope_cm-1_per_GPa": 1.0, "kinetic_energy_and_motion": "Pt 85%"}, {"frequency_cm-1": 117, "symmetry": "B2u", "allowed_in": "infrared", "gruneisen_parameter": 0.5, "slope_cm-1_per_GPa": 1.8, "kinetic_energy_and_motion": "Pt 51%, Ta 34%"}, {"frequency_cm-1": 127, "symmetry": "B2u", "allowed_in": "infrared", "gruneisen_parameter": 0.6, "slope_cm-1_per_GPa": 2.6, "kinetic_energy_and_motion": "Pt 81%"}, {"frequency_cm-1": 130, "symmetry": "B3u", "allowed_in": "infrared", "gruneisen_parameter": 0.6, "slope_cm-1_per_GPa": 2.6, "kinetic_energy_and_motion": "Ta 44%, Pt 44%"}, {"frequency_cm-1": 158, "symmetry": "B2u", "allowed_in": "infrared", "gruneisen_parameter": 0.2, "slope_cm-1_per_GPa": 1.2, "kinetic_energy_and_motion": "Ta 57%, Pt 34%"}, {"frequency_cm-1": 158, "symmetry": "B1g", "allowed_in": "Raman", "gruneisen_parameter": 0.4, "slope_cm-1_per_GPa": 2.0, "kinetic_energy_and_motion": "Ta 54%, Pt 37%"}, {"frequency_cm-1": 160, "symmetry": "Ag", "allowed_in": "Raman", "gruneisen_parameter": 0.5, "slope_cm-1_per_GPa": 2.9, "kinetic_energy_and_motion": "Pt 47%, Ta 45%"}, {"frequency_cm-1": 162, "symmetry": "B3u", "allowed_in": "infrared", "gruneisen_parameter": 0.5, "slope_cm-1_per_GPa": 2.5, "kinetic_energy_and_motion": "Ta 49%, Pt 43%"}, {"frequency_cm-1": 238, "symmetry": "B2g", "allowed_in": "Raman", "gruneisen_parameter": 0.5, "slope_cm-1_per_GPa": 4.1, "kinetic_energy_and_motion": "S 100%; stretches Ta–S"}, {"frequency_cm-1": 241, "symmetry": "B3g", "allowed_in": "Raman", "gruneisen_parameter": 0.59, "slope_cm-1_per_GPa": 4.9, "kinetic_energy_and_motion": "S 99%; stretches Ta–S"}, {"frequency_cm-1": 248, "symmetry": "B3u", "allowed_in": "infrared", "gruneisen_parameter": 0.3, "slope_cm-1_per_GPa": 2.5, "kinetic_energy_and_motion": "S 87%"}, {"frequency_cm-1": 248, "symmetry": "B1g", "allowed_in": "Raman", "gruneisen_parameter": 0.31, "slope_cm-1_per_GPa": 2.7, "kinetic_energy_and_motion": "S 89%"}, {"frequency_cm-1": 249, "symmetry": "Ag", "allowed_in": "Raman", "gruneisen_parameter": 0.35, "slope_cm-1_per_GPa": 3.0, "kinetic_energy_and_motion": "S 89%"}, {"frequency_cm-1": 251, "symmetry": "B2u", "allowed_in": "infrared", "gruneisen_parameter": 0.28, "slope_cm-1_per_GPa": 2.4, "kinetic_energy_and_motion": "S 84%"}, {"frequency_cm-1": 252, "symmetry": "B1u", "allowed_in": "infrared", "gruneisen_parameter": 0.49, "slope_cm-1_per_GPa": 4.2, "kinetic_energy_and_motion": "S 100%; stretches Ta–S"}, {"frequency_cm-1": 253, "symmetry": "Au", "allowed_in": "neither Raman nor infrared", "gruneisen_parameter": 0.5, "slope_cm-1_per_GPa": 4.3, "kinetic_energy_and_motion": "S 100%; stretches Ta–S"}, {"frequency_cm-1": 280, "symmetry": "B3g", "allowed_in": "Raman", "gruneisen_parameter": 0.55, "slope_cm-1_per_GPa": 5.3, "kinetic_energy_and_motion": "S 74%, Ta 26%; stretches Ta–S"}, {"frequency_cm-1": 280, "symmetry": "B2g", "allowed_in": "Raman", "gruneisen_parameter": 0.55, "slope_cm-1_per_GPa": 5.3, "kinetic_energy_and_motion": "S 73%, Ta 27%; stretches Ta–S"}, {"frequency_cm-1": 282, "symmetry": "B3u", "allowed_in": "infrared", "gruneisen_parameter": 0.04, "slope_cm-1_per_GPa": 0.4, "kinetic_energy_and_motion": "S 86%"}, {"frequency_cm-1": 282, "symmetry": "B2u", "allowed_in": "infrared", "gruneisen_parameter": 0.23, "slope_cm-1_per_GPa": 2.2, "kinetic_energy_and_motion": "S 87%"}, {"frequency_cm-1": 283, "symmetry": "Ag", "allowed_in": "Raman", "gruneisen_parameter": 0.1, "slope_cm-1_per_GPa": 0.9, "kinetic_energy_and_motion": "S 86%"}, {"frequency_cm-1": 285, "symmetry": "B1g", "allowed_in": "Raman", "gruneisen_parameter": 0.2, "slope_cm-1_per_GPa": 1.9, "kinetic_energy_and_motion": "S 89%"}, {"frequency_cm-1": 294, "symmetry": "Au", "allowed_in": "neither Raman nor infrared", "gruneisen_parameter": 0.47, "slope_cm-1_per_GPa": 4.7, "kinetic_energy_and_motion": "S 76%, Ta 22%; stretches Ta–S"}, {"frequency_cm-1": 295, "symmetry": "B1u", "allowed_in": "infrared", "gruneisen_parameter": 0.43, "slope_cm-1_per_GPa": 4.4, "kinetic_energy_and_motion": "S 76%, Ta 23%; stretches Ta–S"}, {"frequency_cm-1": 308, "symmetry": "B2u", "allowed_in": "infrared", "gruneisen_parameter": 0.09, "slope_cm-1_per_GPa": 0.9, "kinetic_energy_and_motion": "S 88%; stretches Pt–S and Ta–S"}, {"frequency_cm-1": 311, "symmetry": "B1g", "allowed_in": "Raman", "gruneisen_parameter": 0.46, "slope_cm-1_per_GPa": 4.9, "kinetic_energy_and_motion": "S 84%; stretches Ta–S"}, {"frequency_cm-1": 314, "symmetry": "B1u", "allowed_in": "infrared", "gruneisen_parameter": 0.16, "slope_cm-1_per_GPa": 1.7, "kinetic_energy_and_motion": "S 100%; stretches Pt–S"}, {"frequency_cm-1": 314, "symmetry": "B3g", "allowed_in": "Raman", "gruneisen_parameter": 0.11, "slope_cm-1_per_GPa": 1.2, "kinetic_energy_and_motion": "S 100%; stretches Pt–S"}, {"frequency_cm-1": 315, "symmetry": "B2g", "allowed_in": "Raman", "gruneisen_parameter": 0.13, "slope_cm-1_per_GPa": 1.4, "kinetic_energy_and_motion": "S 99%; stretches Pt–S"}, {"frequency_cm-1": 315, "symmetry": "B3u", "allowed_in": "infrared", "gruneisen_parameter": -0.01, "slope_cm-1_per_GPa": -0.1, "kinetic_energy_and_motion": "S 87%; stretches Pt–S and Ta–S"}, {"frequency_cm-1": 315, "symmetry": "Au", "allowed_in": "neither Raman nor infrared", "gruneisen_parameter": 0.13, "slope_cm-1_per_GPa": 1.4, "kinetic_energy_and_motion": "S 99%; stretches Pt–S"}, {"frequency_cm-1": 317, "symmetry": "Ag", "allowed_in": "Raman", "gruneisen_parameter": 0.43, "slope_cm-1_per_GPa": 4.7, "kinetic_energy_and_motion": "S 88%; stretches Ta–S"}, {"frequency_cm-1": 322, "symmetry": "B3g", "allowed_in": "Raman", "gruneisen_parameter": 0.28, "slope_cm-1_per_GPa": 3.1, "kinetic_energy_and_motion": "S 78%, Pt 22%; stretches Pt–S"}, {"frequency_cm-1": 322, "symmetry": "Au", "allowed_in": "neither Raman nor infrared", "gruneisen_parameter": 0.31, "slope_cm-1_per_GPa": 3.4, "kinetic_energy_and_motion": "S 78%, Pt 21%; stretches Pt–S"}, {"frequency_cm-1": 322, "symmetry": "B2g", "allowed_in": "Raman", "gruneisen_parameter": 0.27, "slope_cm-1_per_GPa": 3.0, "kinetic_energy_and_motion": "S 78%, Pt 22%; stretches Pt–S"}, {"frequency_cm-1": 323, "symmetry": "B1u", "allowed_in": "infrared", "gruneisen_parameter": 0.29, "slope_cm-1_per_GPa": 3.2, "kinetic_energy_and_motion": "S 78%, Pt 22%; stretches Pt–S"}, {"frequency_cm-1": 329, "symmetry": "B2u", "allowed_in": "infrared", "gruneisen_parameter": 0.63, "slope_cm-1_per_GPa": 7.1, "kinetic_energy_and_motion": "S 85%; stretches Pt–S"}, {"frequency_cm-1": 333, "symmetry": "B3u", "allowed_in": "infrared", "gruneisen_parameter": 0.73, "slope_cm-1_per_GPa": 8.3, "kinetic_energy_and_motion": "S 86%; stretches Pt–S"}, {"frequency_cm-1": 337, "symmetry": "B1g", "allowed_in": "Raman", "gruneisen_parameter": 0.2, "slope_cm-1_per_GPa": 2.3, "kinetic_energy_and_motion": "S 98%; stretches Pt–S"}, {"frequency_cm-1": 343, "symmetry": "Ag", "allowed_in": "Raman", "gruneisen_parameter": 0.12, "slope_cm-1_per_GPa": 1.4, "kinetic_energy_and_motion": "S 97%; stretches Pt–S"}, {"frequency_cm-1": 344, "symmetry": "B1g", "allowed_in": "Raman", "gruneisen_parameter": 0.3, "slope_cm-1_per_GPa": 3.5, "kinetic_energy_and_motion": "S 98%"}, {"frequency_cm-1": 345, "symmetry": "Ag", "allowed_in": "Raman", "gruneisen_parameter": 0.57, "slope_cm-1_per_GPa": 6.7, "kinetic_energy_and_motion": "S 97%"}, {"frequency_cm-1": 345, "symmetry": "B3u", "allowed_in": "infrared", "gruneisen_parameter": 0.16, "slope_cm-1_per_GPa": 1.9, "kinetic_energy_and_motion": "S 86%; stretches Pt–S"}, {"frequency_cm-1": 349, "symmetry": "B2u", "allowed_in": "infrared", "gruneisen_parameter": 0.26, "slope_cm-1_per_GPa": 3.1, "kinetic_energy_and_motion": "S 86%; stretches Pt–S"}, {"frequency_cm-1": 368, "symmetry": "Ag", "allowed_in": "Raman", "gruneisen_parameter": 0.19, "slope_cm-1_per_GPa": 2.4, "kinetic_energy_and_motion": "S 81%; stretches Pt–S and Ta–S"}, {"frequency_cm-1": 372, "symmetry": "B1g", "allowed_in": "Raman", "gruneisen_parameter": 0.23, "slope_cm-1_per_GPa": 3.0, "kinetic_energy_and_motion": "S 82%; stretches Pt–S and Ta–S"}, {"frequency_cm-1": 373, "symmetry": "B2u", "allowed_in": "infrared", "gruneisen_parameter": 0.12, "slope_cm-1_per_GPa": 1.6, "kinetic_energy_and_motion": "S 82%; stretches Ta–S and Pt–S"}, {"frequency_cm-1": 377, "symmetry": "B3u", "allowed_in": "infrared", "gruneisen_parameter": 0.19, "slope_cm-1_per_GPa": 2.4, "kinetic_energy_and_motion": "S 83%; stretches Ta–S and Pt–S"}, {"frequency_cm-1": 392, "symmetry": "B2u", "allowed_in": "infrared", "gruneisen_parameter": 0.27, "slope_cm-1_per_GPa": 3.6, "kinetic_energy_and_motion": "S 92%; stretches Ta–S and Pt–S"}, {"frequency_cm-1": 392, "symmetry": "B3u", "allowed_in": "infrared", "gruneisen_parameter": 0.78, "slope_cm-1_per_GPa": 10.4, "kinetic_energy_and_motion": "S 93%; stretches Pt–S and Ta–S"}, {"frequency_cm-1": 395, "symmetry": "Ag", "allowed_in": "Raman", "gruneisen_parameter": 0.22, "slope_cm-1_per_GPa": 3.0, "kinetic_energy_and_motion": "S 94%; stretches Ta–S and Pt–S"}, {"frequency_cm-1": 395, "symmetry": "B1g", "allowed_in": "Raman", "gruneisen_parameter": 0.13, "slope_cm-1_per_GPa": 1.8, "kinetic_energy_and_motion": "S 93%; stretches Ta–S and Pt–S"}, {"frequency_cm-1": 398, "symmetry": "B3u", "allowed_in": "infrared", "gruneisen_parameter": 0.21, "slope_cm-1_per_GPa": 2.9, "kinetic_energy_and_motion": "S 96%; stretches Pt–S and Ta–S"}, {"frequency_cm-1": 400, "symmetry": "B2u", "allowed_in": "infrared", "gruneisen_parameter": 0.6, "slope_cm-1_per_GPa": 8.2, "kinetic_energy_and_motion": "S 98%; stretches Pt–S and Ta–S"}, {"frequency_cm-1": 404, "symmetry": "Ag", "allowed_in": "Raman", "gruneisen_parameter": 0.53, "slope_cm-1_per_GPa": 7.3, "kinetic_energy_and_motion": "S 100%; stretches Pt–S"}, {"frequency_cm-1": 408, "symmetry": "B1g", "allowed_in": "Raman", "gruneisen_parameter": 0.59, "slope_cm-1_per_GPa": 8.2, "kinetic_energy_and_motion": "S 99%; stretches Pt–S"}], "bulk_modulus_GPa": 29, "percent_change_of_axes_for_1_percent_of_volume": {"a": 0.55, "b": 0.34, "c": 0.11}}, "structure": {"cell": {"a": 10.618, "b": 14.634, "c": 3.46}, "sites": [["Pt", "2a", 0, 0, 0], ["Pt", "4g", 0.1416, 0.2751, 0], ["Ta", "4h", 0.199, 0.8761, 0.5], ["S", "4g", 0.0321, 0.8427, 0], ["S", "4g", 0.2204, 0.9982, 0], ["S", "4h", 0.0703, 0.372, 0.5], ["S", "4h", 0.2362, 0.7107, 0.5]], "relaxed_in": "r²SCAN", "starting_structure": "a calculated one from the Materials Project"}, "ground_state": {"method": "r²SCAN", "program": "dft", "energy_above_hull_meV_per_atom": 0, "magnetic_order": "none"}, "notes_on_the_results": {"notes": ["A separate calculation of its harmonic spectrum, by frozen waves, found no imaginary mode at its own wavevectors.", "The remaining notes are on the crystal's structure and ground state.", "At its size, the gap in r²SCAN is typically 20 to 40% too narrow, by our tests, and can be under half the real one."]}, "run_times": {"this_property": ["r²SCAN relaxation in a fixed cell, 6 runs (26 atoms, 84 k-points): from 33 s (4 steps) to 66 s (5 steps) on 16 vCPUs (AMD EPYC), summing to 4.6 min.", "r²SCAN DFPT Γ-point phonons with their ground state, 4 runs (26 atoms): from 3.5 min to 7.5 min (both of those: 168 k-points) on 16 vCPUs, summing to 20 min.", "Together these used 6.5 vCPU-hours."]}}